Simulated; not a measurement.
{"formula": "CoCr(BO3)2", "space_group": "R-3", "property": "refractive index and optical absorption", "method": {"name": "r²SCAN+U by independent particles, moved to HSE06's gap, without excitons, local fields, phonons or spin–orbit coupling", "program": "dft"}, "notes": ["In a magnet one shift for all transitions is crude, and those within an ion's own shell, which colour many such crystals, are missing. Its magnetic order, with its orbitals, has less symmetry than the given structure, and so adds to any difference between polarisations. Domains, or warmth, would average that part out.", "The onsets share the error of HSE06's gap. In our tests on 44 magnetic insulators of 3d metals, HSE06 missed the measured gap, mostly an edge of absorption, by 0.7 eV on average, and was usually too wide.", "The remaining notes are on the crystal's structure and ground state.", "In our tests on oxides, the gap in r²SCAN with a U missed measured ones by 0.5 eV on average, and was about as often too wide as too narrow.", "r²SCAN+U can choose the wrong magnetic order, or give one to a crystal that really has none."], "caution": "Some of these results are doubtful; see the notes after them.", "values": {"refractive_index_at_long_wavelengths": 2.1, "electronic_permittivity": 4.4, "refractive_index_at_589_nm": 2.16, "refractive_index_at_589_nm_by_polarisation": {"across c": 2.2, "along c": 2.1}, "birefringence_at_long_wavelengths": 0.095, "birefringence_at_589_nm": 0.102, "abbe_number": 22, "onset_of_direct_absorption_at_1_per_μm_eV": 3.73, "onset_above_band_gap_eV": 0.17, "onset_of_direct_absorption_at_10_per_μm_eV": 4.03, "direct_absorption_at_589_nm_per_μm": 0, "efficiency_of_an_ideal_solar_cell_0.5_μm_thick_by_direct_absorption_percent": 0.5}, "structure": {"cell": {"a": 4.525, "c": 14.041}, "sites": [["Co", "3a", 0, 0, 0], ["Cr", "3b", 0, 0, 0.5], ["B", "6c", 0, 0, 0.2535], ["O", "18f", 0.0059, 0.3067, 0.748]], "relaxed_in": "r²SCAN+U (U = 2.3 eV on Co and 1 eV on Cr)", "starting_structure": "a calculated one from the Open Quantum Materials Database"}, "ground_state": {"method": "r²SCAN+U", "program": "dft", "energy_above_hull_meV_per_atom": 30, "magnetic_order": "antiferromagnetic"}, "notes_on_the_results": {"notes": ["The shift to HSE06's gap, of 1.41 eV, is probably set by d or f levels. It would then be false for the other transitions, and this spectrum far from the real one.", "Every transition is moved up by 1.41 eV, which makes the least direct gap 3.57 eV, as in HSE06. That is also its band gap, to within 0.02 eV.", "The transition across r²SCAN+U's least direct gap is forbidden or nearly so: its Kane energy 2|p|²/m is under 0.01 eV. The first transition at that point whose mean Kane energy is 1 eV or more lies 3.03 eV higher.", "Some polarisation reaches 1 per μm at 3.70 eV, and at 3.78 eV all of them do, a spread of 0.08 eV. By axis, it is first reached at 3.74 eV across c and 3.71 eV along c.", "Up to 11 eV, the mean ε₂, smoothed, has peaks of 2.5 at 4.4 eV, 4.2 at 6.2 eV, 5.3 at 7.4 eV and 2.5 at 9.7 eV.", "The order of its spins splits polarisations that the given structure makes alike, so the spread of the onsets is unsure, and the birefringence may owe something to that order.", "If this gap lies between the filled and the empty d levels of Co, HSE06 may overstate it, since in pyrite it sets such levels over 1 eV farther apart than GW does (Zhang and Jiang, 2021, Front. Chem. 9, 747972). The onsets would then be too high, and the index too low."], "on_the_method": {"known_error": "In our test on pyrite, in which so large a shift was set by d levels, this method put the edge of absorption over 1 eV too high."}}, "run_times": {"this_property": ["HSE06 single point with band energies (20 atoms, 48 k-points, bands at 6 k-points, spin-polarised): 75 s on 16 vCPUs (AMD EPYC).", "r²SCAN+U single point with independent-particle optics, with its SCF unconverged, 2 runs (20 atoms, 224 k-points, 65 empty bands, spin-polarised): 2.7 to 8.0 min each on 16 vCPUs (AMD EPYC).", "r²SCAN+U single point with independent-particle optics (20 atoms, 224 k-points, 65 empty bands, spin-polarised): 23 min on 32 vCPUs (AMD EPYC).", "r²SCAN+U single point with independent-particle optics (20 atoms, 224 k-points, 1 k-point for the optics, 46 empty bands, spin-polarised): 12 min on 16 vCPUs (AMD EPYC).", "Together these used 19 vCPU-hours."]}}